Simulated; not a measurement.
{"formula": "KMoO2(PO4)", "space_group": "Fddd", "property": "Bader charges", "method": {"name": "r²SCAN, with Bader's analysis of the density", "program": "our DFT code", "known_error": "In our tests on over 100 crystals, our DFT code's and VASP's mean charges of an element differed by 0.01 e in the median, and by about 0.3 e at most, in perchlorates, where our DFT code's match a calculation with all the electrons."}, "notes": ["Sites are numbered by element in the order of the structure's list, and are given only where an element's atoms differ by 0.05 e or more.", "A Bader charge is not an oxidation state: in a salt it's usually smaller, and in an alloy it also counts how the atoms share the space.", "Our own script averages the atoms' charges, and gives any maximum of the density on a bond between two like atoms of a non-metal or metalloid to those atoms.", "The remaining notes are on the crystal's structure and ground state.", "In a wide-gap oxide of Ti, V, Nb, Ta, Mo or W, the gap in r²SCAN is typically 0 to 15% below the measured edge of absorption, by our tests."], "structure": {"origin_choice": 2, "cell": {"a": 11.142, "b": 12.373, "c": 15.503}, "sites": [["K", "16e", 0.3444, 0.125, 0.125], ["Mo", "16f", 0.125, 0.4029, 0.125], ["P", "16g", 0.125, 0.125, 0.4908], ["O", "32h", 0.0337, 0.0683, 0.4294], ["O", "32h", 0.0627, 0.0387, 0.7061], ["O", "32h", 0.0781, 0.3158, 0.2027]], "relaxed_in": "r²SCAN", "starting_structure": "a calculated one from the Materials Project"}, "values": {"mean_charges_e": {"K": 0.91, "Mo": 2.84, "P": 3.88, "O": -1.27}, "charges_of_unlike_sites_e": {"O1": -1.45, "O2": -1.52, "O3": -0.84}, "mean_basin_volumes_Å3": {"K": 20.5, "Mo": 9.1, "P": 2.8, "O": 15.7}}, "ground_state": {"method": "r²SCAN", "program": "our DFT code", "energy_above_hull_meV_per_atom": 0, "magnetic_order": "none"}, "notes_on_the_results": {"notes": ["The basins leave out 5% of the cell, where the density is under 0.001 electrons per bohr³."]}, "run_times": {"this_property": ["Our DFT code, r²SCAN single point with Bader charges (36 atoms, 75 k-points): 25 s on 16 vCPUs (AMD EPYC)."]}}